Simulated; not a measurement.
{"formula": "RbTlSiSe3", "space_group": "C2/m", "property": "relaxed structure and formation energy", "method": {"name": "r²SCAN+rVV10", "program": "our DFT code"}, "notes": ["A learned potential took the relaxation's first steps, and DFT finished it. No distortion of lower symmetry was looked for, except any that an order of spins or orbitals brings, so the crystal may be unstable against one.", "The values with spin–orbit coupling rest on a further run, with no atom moved. All the others leave it out. In our tests on six compounds, our DFT code and VASP differed by 0.01 eV per atom on average in the coupling's effect on the formation energy.", "The hull is built from a list of measured and predicted phases of these elements, in the same method. Most of those were relaxed by a learned potential and then loosely by DFT, which in a few left the potential's cell as it was.", "Without spin–orbit coupling, which lowers free atoms of Tl, Pb, Bi and Po, the cohesive energy is too high.", "A label such as Se1 counts that element's sites, in the structure's order.", "The formation energy is relative to bcc Rb, hcp Tl, diamond Si and trigonal Se.", "Our list of phases has no other structure of this formula, so none was compared.", "The gap in r²SCAN+rVV10 is typically 20 to 30% too narrow, by our tests."], "values": {"formation_energy_eV_per_atom": -0.857, "energy_above_hull_meV_per_atom": 0, "cohesive_energy_eV_per_atom": 3.54, "band_gap_eV": 2.15, "gap_is_direct": false, "least_direct_gap_eV": 2.47, "density_g_per_cm3": 5.0, "volume_Å3_per_atom": 30.71, "magnetic_order": "none", "formation_energy_with_spin_orbit_eV_per_atom": -0.834, "band_gap_with_spin_orbit_eV": 2.1, "least_direct_gap_with_spin_orbit_eV": 2.42, "dimensions_of_bonding": 3, "is_polar": false, "nearest_neighbours_Å": {"Si–Se": 2.23, "Tl–Se": 3.04, "Rb–Se": 3.42}, "neighbours": {"Rb": "7 Se at 3.42 to 3.71 Å [2 more Se at 4.26 Å]", "Tl": "5 Se at 3.04 to 3.48 Å [2 more Se at 3.68 Å]", "Si": "4 Se (1 at 2.23, 1 at 2.24 and 2 at 2.33 Å) [SiSe₄ tetrahedron, angles 95 to 114°]", "Se1": "2 Si at 2.33 Å (85° apart) and 2 Rb at 3.71 Å", "Se2": "1 Si at 2.23 Å, 3 Tl (1 at 3.15 and 2 at 3.48 Å) and 2 Rb at 3.42 and 3.50 Å", "Se3": "1 Si at 2.24 Å, 2 Tl at 3.04 and 3.37 Å and 3 Rb (1 at 3.46 and 2 at 3.53 Å)"}, "shortest_distances_of_other_pairs_Å": {"Si–Si": 3.14, "Tl–Si": 3.68}, "lowest_mixture_of_other_formulas": [{"formula": "Rb2Si2Se5", "space_group": "C2/c", "share_of_atoms": 0.375, "formation_energy_eV_per_atom": -0.971, "structure_is_from": "the Materials Project"}, {"formula": "Tl4SiSe4", "space_group": "C2/c", "share_of_atoms": 0.375, "formation_energy_eV_per_atom": -0.532, "structure_is_from": "the Materials Project"}, {"formula": "Rb2SiSe3", "space_group": "C2/m", "share_of_atoms": 0.25, "formation_energy_eV_per_atom": -1.146, "structure_is_by_analogy": true}], "energy_above_that_mixture_meV_per_atom": -7}, "structure": {"cell": {"a": 13.192, "b": 6.951, "c": 9.683, "beta": 123.89}, "sites": [["Rb", "4i", 0.2045, 0, 0.8269], ["Tl", "4i", 0.3952, 0, 0.6072], ["Si", "4i", 0.1147, 0, 0.1846], ["Se", "4g", 0, 0.2483, 0], ["Se", "4i", 0.108, 0, 0.4093], ["Se", "4i", 0.3044, 0, 0.2421]], "relaxed_in": "r²SCAN+rVV10", "before_relaxation": {"source": "a calculated one from the Open Quantum Materials Database", "space_group": "P-1", "cell": {"a": 7.069, "b": 7.451, "c": 8.993, "alpha": 73.74, "beta": 67.15, "gamma": 65.5}, "sites": [["Rb", "2i", 0.2154, 0.4271, 0.1783], ["Tl", "2i", 0.3851, 0.8133, 0.4038], ["Si", "2i", 0.1185, 0.9522, 0.8199], ["Se", "2i", 0.146, 0.1827, 0.5963], ["Se", "2i", 0.2473, 0.9859, 0.0122], ["Se", "2i", 0.2798, 0.6351, 0.7645]]}}, "notes_on_the_results": {"notes": ["The crystal's relaxation began in space group P-1 with 12 atoms in the primitive cell, and ended within 0.03 Å of the higher symmetry of space group C2/m.", "Through its 5 Se, Tl shares edges with 3 Tl and 1 Si, and corners with 2 Tl (Tl–Se–Tl 175°) and 3 Si. Through its 4 Se, Si shares edges with 1 Tl and 1 Si, and corners with 3 Tl. That count leaves out Rb.", "No moments survive from a start with parallel spins.", "The band gap is indirect, from the zone-boundary point k = (0.5, 0.5, 0) to a point near k = (0, 0, 0.32). The least direct gap lies at the zone-boundary point k = (0, 0, 0.5). Here k is in the reciprocal axes of the conventional cell."], "on_the_method": {"known_error": "On compounds with a large volume per atom in our tests, it missed measured formation enthalpies by 0.06 eV per atom and volumes by 1.7% on average. Its competing phases and elements may have used any of our builds. Put on one zero, their energies agreed within 0.13 meV per atom in nine of ten, but about one magnetic run in fifty ended in another state."}}, "run_times": {"relaxation_and_ground_state": ["The learned potential PET-MAD, first guess at the structure, which DFT may not use (12 atoms): 13 s on 4 vCPUs (AMD EPYC).", "Our DFT code, r²SCAN+rVV10 single point (12 atoms, 36 k-points, spin-polarised): 10 s on 16 vCPUs (Intel Xeon).", "Our DFT code, r²SCAN+rVV10 single point (12 atoms, 18 k-points): 16 s on 4 vCPUs (Intel Xeon).", "Our DFT code, r²SCAN+rVV10 relaxation, 3 runs (12 atoms): from 17 s (36 k-points, 7 steps) to 23 s (120 k-points, 2 steps) on 16 vCPUs (Intel Xeon), summing to 60 s.", "Our DFT code, r²SCAN+rVV10 single point with band energies, 4 runs (12 atoms, 36 k-points): from 12 s (bands at 52 k-points) to 19 s (bands at 130 k-points) on 16 vCPUs (Intel Xeon), summing to 63 s.", "Our DFT code, r²SCAN+rVV10+SOC single point with band energies (12 atoms, 18 k-points, bands at 14 k-points): 25 s on 16 vCPUs (Intel Xeon).", "Together these used 44 vCPU-minutes."]}}